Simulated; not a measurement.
{"formula": "C16H17ClO4", "space_group": "P-1", "property": "refractive index and optical absorption", "method": {"name": "r²SCAN+rVV10 by independent particles, moved to HSE06's gap, without excitons, local fields, phonons or spin–orbit coupling", "program": "dft", "known_error": "In our tests on three crystals of molecules or rare-gas atoms the refractive index was 6 to 9% too high, partly because their relaxed cells are denser than the measured ones."}, "notes": ["Local fields, which are strong in a molecule or a molecular ion, would lower the index most along its bonds, and can halve the birefringence, though they hardly changed a carbonate's.", "The onsets rest on HSE06's gap, which is too narrow in such crystals, and leave out excitons, which lower a real edge and so take back much of that error, or reverse it. In our two tests, that gap lay 0.3 and 0.4 eV above the measured edge of absorption.", "Coordinates of k are in the reciprocal axes of the conventional cell.", "The remaining notes are on the crystal's structure and ground state.", "In a crystal of molecules, the gap in r²SCAN+rVV10 was typically 35 to 45% narrower than by G₀W₀ in our tests."], "structure": {"cell": {"a": 8.936, "b": 9.42, "c": 9.517, "alpha": 74.71, "beta": 72.57, "gamma": 74.08}, "sites": [["C", "2i", 0.0221, 0.1961, 0.3075], ["C", "2i", 0.092, 0.0501, 0.2834], ["C", "2i", 0.0936, 0.3167, 0.2244], ["C", "2i", 0.114, 0.5082, 0.6514], ["C", "2i", 0.1548, 0.2389, 0.791], ["C", "2i", 0.1651, 0.3425, 0.6556], ["C", "2i", 0.2096, 0.0852, 0.7942], ["C", "2i", 0.2313, 0.2891, 0.5217], ["C", "2i", 0.2349, 0.0232, 0.1748], ["C", "2i", 0.2392, 0.2856, 0.1183], ["C", "2i", 0.2545, 0.7568, 0.2291], ["C", "2i", 0.2768, 0.0339, 0.6592], ["C", "2i", 0.287, 0.1365, 0.5226], ["C", "2i", 0.3101, 0.1417, 0.093], ["C", "2i", 0.3398, 0.7806, 0.7866], ["C", "2i", 0.4432, 0.6952, 0.3739], ["H", "2i", 0.0339, 0.9595, 0.3519], ["H", "2i", 0.0876, 0.7865, 0.6055], ["H", "2i", 0.1024, 0.2785, 0.896], ["H", "2i", 0.1018, 0.5701, 0.5394], ["H", "2i", 0.1261, 0.7706, 0.2417], ["H", "2i", 0.2028, 0.5498, 0.6796], ["H", "2i", 0.2001, 0.0071, 0.901], ["H", "2i", 0.2193, 0.7724, 0.857], ["H", "2i", 0.2393, 0.3688, 0.4152], ["H", "2i", 0.3236, 0.6659, 0.169], ["H", "2i", 0.3381, 0.0945, 0.419], ["H", "2i", 0.4014, 0.6727, 0.7544], ["H", "2i", 0.4077, 0.8096, 0.8496], ["H", "2i", 0.4213, 0.1221, 0.008], ["H", "2i", 0.4486, 0.6599, 0.4909], ["H", "2i", 0.5115, 0.605, 0.3123], ["H", "2i", 0.4955, 0.7946, 0.324], ["O", "2i", 0.0358, 0.4618, 0.2406], ["O", "2i", 0.2781, 0.7279, 0.3726], ["O", "2i", 0.3107, 0.8862, 0.1359], ["O", "2i", 0.3331, 0.8865, 0.6501], ["Cl", "2i", 0.3322, 0.4328, 0.0139]], "relaxed_in": "r²SCAN+rVV10", "starting_structure": "a measured one from the Crystallography Open Database"}, "values": {"refractive_index_at_long_wavelengths": 1.72, "electronic_permittivity": 2.95, "refractive_index_at_589_nm": 1.76, "refractive_index_at_589_nm_by_polarisation": {"at 27° from a": 1.57, "at 45° from c": 1.79, "nearly perpendicular to the ac plane": 1.9}, "birefringence_at_long_wavelengths": 0.294, "birefringence_at_589_nm": 0.332, "abbe_number": 24, "onset_of_direct_absorption_at_1_per_μm_eV": 4.5, "onset_above_band_gap_eV": 0.0, "onset_of_direct_absorption_at_10_per_μm_eV": 4.59, "direct_absorption_at_589_nm_per_μm": 0, "efficiency_of_an_ideal_solar_cell_0.5_μm_thick_by_direct_absorption_percent": 0.0}, "ground_state": {"method": "r²SCAN+rVV10", "program": "dft", "energy_above_hull_meV_per_atom": 243, "magnetic_order": "none"}, "notes_on_the_results": {"notes": ["Every transition is moved up by 0.84 eV, which makes the least direct gap 4.50 eV, as in HSE06. That is also its band gap.", "The transition across r²SCAN+rVV10's least direct gap, at a point near k = (0.3, −0.3, 0.03), is weak: its Kane energy 2|p|²/m is 0.21 eV, as a mean over polarisations. The first transition at that point whose mean Kane energy is 1 eV or more lies 0.72 eV higher. But absorption is strong just above that gap, so the transition across the least direct gap doesn't describe the edge.", "Some polarisation reaches 1 per μm at 4.50 eV, and at 4.75 eV all of them do, a spread of 0.25 eV. The first polarisation lies at 55° from a and the last at 46° from a, 88° apart.", "Up to 12 eV, the mean ε₂, smoothed by 0.1 eV, has peaks of 1.9 at 4.7 eV, 5.3 at 5.6 eV, 2.4 at 6.5 eV and 0.77 at 8.0 eV.", "The remaining notes are on the crystal's structure and ground state.", "Its volume ends 6% smaller than in the measured structure from which it began. The calculation leaves out thermal and zero-point expansion."]}, "run_times": {"this_property": ["HSE06 single point with band energies (76 atoms, 8 k-points, bands at 6 k-points): 61 s on 32 vCPUs (Intel Xeon).", "r²SCAN+rVV10 single point with independent-particle optics (76 atoms, 36 k-points, 290 bands, k·p interpolation between the k-points): 1.8 min on 16 vCPUs (Intel Xeon).", "r²SCAN+rVV10 single point with independent-particle optics (76 atoms, 36 k-points, 1 k-point for the optics, 113 empty bands): 91 s on 16 vCPUs (Intel Xeon).", "Together these used 85 vCPU-minutes."]}}